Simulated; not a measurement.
{"formula": "Fe3Au4", "space_group": "I4/mmm", "property": "magnetic ground state among collinear orders", "method": {"name": "r²SCAN", "program": "dft", "known_error": "On metals of V to Ni other than oxides and halides in our tests, it told rightly whether a magnet has a net moment or is an antiferromagnet in 82 of 96, made strong magnets' net moments 14% too large on average, and gave moments to 13 of 22 that have no magnetic order. Its competing phases and elements may have used any of our builds. Put on one zero, their energies agreed within 0.13 meV per atom in nine of ten, but about one magnetic run in fifty ended in another state."}, "notes": ["The moments are spins alone, and a site's is that within a sphere whose radius is about 0.4 of its atom's shortest bond.", "A label such as Fe1 counts that element's sites, in the structure's order.", "The values with spin–orbit coupling rest on a further run, with no atom moved and the spins started along c. All the others leave it out.", "Moments that are too large can reverse the polarisation's sign, as they do in iron.", "r²SCAN puts the magnetic metals Cr, Fe and Co too low in energy beside many of their compounds, so one that has been made can seem unstable, most of all where that element is among its competing phases.", "In our tests r²SCAN made most magnetic metals' net moments too large, a few by over half. A weak moment can be several times too large, and even a large one may not be real."], "caution": "Some of these results are doubtful; see the notes after them.", "values": {"magnetic_order": "ferromagnetic", "kind_of_order_is_decided_in_this_method": true, "net_moment_μB_per_formula_unit": 9.15, "magnetisation_T": 0.99, "site_moments_μB": {"Fe1": 3.28, "Fe2": 3.0, "Au1": 0.05, "Au2": 0.03}, "spin_polarisation_at_fermi_level_percent": -56, "with_spin_orbit": {"sizes_of_spin_moments_μB": {"Fe": {"from": 3.0, "to": 3.29}}, "net_spin_moment_μB_per_formula_unit": 9.15}, "without_it_on_the_same_k_points": {"sizes_of_spin_moments_μB": {"Fe": {"from": 3.0, "to": 3.29}}, "net_spin_moment_μB_per_formula_unit": 9.17}, "list_of_orders": [{"order": "parallel spins", "energy_meV_per_magnetic_atom": 0}, {"order": "spins opposed in none of the Fe2–Fe2 pairs at 2.46 Å, all of the Fe1–Fe2 pairs at 5.93 Å and all at 6.87 Å", "energy_meV_per_magnetic_atom": 10.6}, {"order": "spins opposed in 1/4 of the Fe2–Fe2 pairs at 2.46 Å, 1/4 of the Fe1–Fe2 pairs at 5.93 Å and none at 6.87 Å", "energy_meV_per_magnetic_atom": 143}, {"order": "spins opposed in all of the Fe2–Fe2 pairs at 2.46 Å, none of the Fe1–Fe2 pairs at 5.93 Å and all at 6.87 Å", "energy_meV_per_magnetic_atom": 307}]}, "structure": {"cell": {"a": 2.932, "c": 25.056}, "sites": [["Fe", "2a", 0, 0, 0], ["Fe", "4e", 0, 0, 0.2767], ["Au", "4e", 0, 0, 0.1546], ["Au", "4e", 0, 0, 0.4298]], "relaxed_in": "r²SCAN", "starting_structure": "a calculated one from the Alexandria database"}, "ground_state": {"method": "r²SCAN", "program": "dft", "energy_above_hull_meV_per_atom": 59}, "notes_on_the_results": {"notes": ["By their coarse meshes of k-points, the list's energies can be several meV off.", "The polarisation is averaged over about 0.1 eV, and is negative since it favours the minority spin.", "This is the lowest state found from 12 collinear starts. The list's distances and energies, per Fe, are from rougher runs with fewer k-points, on the structure relaxed from parallel spins. With the full k-points, and relaxed only where that promised a gain, the best other state lies 10.5 meV per Fe higher. The list leaves out further states, from +166 up."]}}